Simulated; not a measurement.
{"series": "Core levels of the products of the adsorption of oxidants on Si(100)-(2×1), with one F on each dimer atom", "what_changes": "the oxidant", "about": "These values are gathered from the members' own records, and the series may have further members that aren't given here. A pair of members is compared in the methods that have both. The methods disagree on it if two put it in opposite orders, each by more than any stated margin, and it's otherwise too close to tell if one is within that margin. Signs are counted likewise. A percentage is null where the mean size is within the margin. Agreement between methods doesn't show that they're right.", "quantities": [{"quantity": "O 1s binding energy from the clean face's vacuum level, in eV", "methods_and_checks": ["Plane-wave PAW DFT in VASP 6.6.1, as the difference of total energies with and without a core hole, corrected on a surface for the hole's periodic images. Each functional takes the same structure, which r²SCAN+rVV10 in our DFT code relaxed, mostly from a learned potential's proposal. Each element's binding energies are tied to one measured line, so the functionals' agreement on their size shows little, and it's their changes between members that test them. The runs have a frozen core, and on our test molecules r²SCAN's 2p shifts of Al, Si, P and S were on average 6 to 7% larger than all-electron PySCF's, by up to 0.6 eV, and some metals' were off by as large a share or more. A small shift whose initial- and final-state parts nearly cancel can be off by a larger one. A member with unlike atoms of an element gives the sort that its note names. Unless the quantity names an element, that atom can be of another element from one member to the next, as the one that binds comes first. Outside metals each face has its own zero, its vacuum level, so a change of binding energy between faces includes that of their potentials, and spectra wouldn't show it as it stands. Members can differ in their site and coverage, and their own records have the known errors."], "members": [{"member": "H2O2", "note": "1s of O in OH, bonded to H, and to Si of the surface; the mean of 1 at 537.84 and 1 at 539.27 in r²SCAN", "r²SCAN": 538.55, "HSE06": 538.56, "PBEsol": 538.48}, {"member": "N2O", "note": "1s of O, bonded to 2 Si of the surface", "r²SCAN": 537.86, "HSE06": 537.86, "PBEsol": 537.83}, {"member": "CO2", "note": "1s of O in CO2, bonded to C, and to Si of the surface", "r²SCAN": 538.39, "HSE06": 538.39, "PBEsol": 538.38}], "agreement": {"margin": 0.1, "all methods": {"on_each_member's_sign": {"agree": 3, "disagree": 0}, "on_each_pair's_order": {"agree": 2, "disagree": 0, "too_close_to_tell": 1}}, "HSE06 against r²SCAN": {"on_each_member's_sign": {"agree": 3, "disagree": 0}, "on_each_pair's_order": {"agree": 3, "disagree": 0}, "mean_difference": 0.00333, "mean_absolute_difference_as_percent_of_the_mean_size": 0.0, "mean_absolute_difference_in_changes_between_members_as_percent_of_their_mean_size": 1.4}, "PBEsol against r²SCAN": {"on_each_member's_sign": {"agree": 3, "disagree": 0}, "on_each_pair's_order": {"agree": 2, "disagree": 0, "too_close_to_tell": 1}, "mean_difference": -0.0367, "mean_absolute_difference_as_percent_of_the_mean_size": 0.0, "mean_absolute_difference_in_changes_between_members_as_percent_of_their_mean_size": 8.7}}}, {"quantity": "shift of the named atom's line from the free molecule's, in eV", "methods_and_checks": ["Plane-wave PAW DFT in VASP 6.6.1, as the difference of total energies with and without a core hole, corrected on a surface for the hole's periodic images. Each functional takes the same structure, which r²SCAN+rVV10 in our DFT code relaxed, mostly from a learned potential's proposal. Each element's binding energies are tied to one measured line, so the functionals' agreement on their size shows little, and it's their changes between members that test them. The runs have a frozen core, and on our test molecules r²SCAN's 2p shifts of Al, Si, P and S were on average 6 to 7% larger than all-electron PySCF's, by up to 0.6 eV, and some metals' were off by as large a share or more. A small shift whose initial- and final-state parts nearly cancel can be off by a larger one. A member with unlike atoms of an element gives the sort that its note names. Unless the quantity names an element, that atom can be of another element from one member to the next, as the one that binds comes first. Outside metals each face has its own zero, its vacuum level, so a change of binding energy between faces includes that of their potentials, and spectra wouldn't show it as it stands. Members can differ in their site and coverage, and their own records have the known errors."], "members": [{"member": "H2O2", "note": "1s of O in OH, bonded to H, and to Si of the surface; the mean of 1 at -3.04 and 1 at -1.61 in r²SCAN; counted from free H2O2's O bonded to H and O", "r²SCAN": -2.32, "HSE06": -2.33, "PBEsol": -2.49}, {"member": "N2O", "note": "1s of O, bonded to 2 Si of the surface; counted from free N2O's O bonded to N", "r²SCAN": -3.94, "HSE06": -3.82, "PBEsol": -3.99}, {"member": "CO2", "note": "1s of O in CO2, bonded to C, and to Si of the surface; counted from free CO2's O bonded to C", "r²SCAN": -3.06, "HSE06": -3.03, "PBEsol": -3.04}], "agreement": {"margin": 0.1, "all methods": {"on_each_member's_sign": {"agree": 3, "disagree": 0}, "on_each_pair's_order": {"agree": 3, "disagree": 0}}, "HSE06 against r²SCAN": {"on_each_member's_sign": {"agree": 3, "disagree": 0}, "on_each_pair's_order": {"agree": 3, "disagree": 0}, "mean_difference": 0.0467, "mean_absolute_difference_as_percent_of_the_mean_size": 1.7, "mean_absolute_difference_in_changes_between_members_as_percent_of_their_mean_size": 8.0}, "PBEsol against r²SCAN": {"on_each_member's_sign": {"agree": 3, "disagree": 0}, "on_each_pair's_order": {"agree": 3, "disagree": 0}, "mean_difference": -0.0667, "mean_absolute_difference_as_percent_of_the_mean_size": 2.6, "mean_absolute_difference_in_changes_between_members_as_percent_of_their_mean_size": 11.7}}}, {"quantity": "shift from the substrate's own line, of a surface atom that the species has changed, in eV", "methods_and_checks": ["Plane-wave PAW DFT in VASP 6.6.1, as the difference of total energies with and without a core hole, corrected on a surface for the hole's periodic images. Each functional takes the same structure, which r²SCAN+rVV10 in our DFT code relaxed, mostly from a learned potential's proposal. Each element's binding energies are tied to one measured line, so the functionals' agreement on their size shows little, and it's their changes between members that test them. The runs have a frozen core, and on our test molecules r²SCAN's 2p shifts of Al, Si, P and S were on average 6 to 7% larger than all-electron PySCF's, by up to 0.6 eV, and some metals' were off by as large a share or more. A small shift whose initial- and final-state parts nearly cancel can be off by a larger one. A member with unlike atoms of an element gives the sort that its note names. Unless the quantity names an element, that atom can be of another element from one member to the next, as the one that binds comes first. Outside metals each face has its own zero, its vacuum level, so a change of binding energy between faces includes that of their potentials, and spectra wouldn't show it as it stands. Members can differ in their site and coverage, and their own records have the known errors."], "members": [{"member": "H2O2", "note": "2p3/2 of surface Si bonded to F and 2 Si, and to O of the species; the mean of 1 at 1.78 and 1 at 2.18 in r²SCAN", "r²SCAN": 1.98, "HSE06": 1.95, "PBEsol": 1.77}, {"member": "N2O", "note": "2p3/2 of surface Si bonded to F and 2 Si, and to O of the species", "r²SCAN": 1.97, "HSE06": 1.93, "PBEsol": 1.76}, {"member": "CO2", "note": "2p3/2 of surface Si bonded to F and 2 Si, and to O of the species", "r²SCAN": 2.05, "HSE06": 2.03, "PBEsol": 1.84}], "agreement": {"margin": 0.1, "all methods": {"on_each_member's_sign": {"agree": 3, "disagree": 0}, "on_each_pair's_order": {"agree": 0, "disagree": 0, "too_close_to_tell": 3}}, "HSE06 against r²SCAN": {"on_each_member's_sign": {"agree": 3, "disagree": 0}, "on_each_pair's_order": {"agree": 0, "disagree": 0, "too_close_to_tell": 3}, "mean_difference": -0.03, "mean_absolute_difference_as_percent_of_the_mean_size": 1.5, "mean_absolute_difference_in_changes_between_members_as_percent_of_their_mean_size": null}, "PBEsol against r²SCAN": {"on_each_member's_sign": {"agree": 3, "disagree": 0}, "on_each_pair's_order": {"agree": 0, "disagree": 0, "too_close_to_tell": 3}, "mean_difference": -0.21, "mean_absolute_difference_as_percent_of_the_mean_size": 10.5, "mean_absolute_difference_in_changes_between_members_as_percent_of_their_mean_size": null}}}]}